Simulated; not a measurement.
{"formula": "AuInTe2", "space_group": "I-42m", "property": "large polarons", "method": {"name": "r²SCAN+rVV10, by Fröhlich's model and Feynman's solution of it, from the band masses, the Born charges and the vibrations at Γ, with the response to a field in r²SCAN", "program": "dft", "known_error": "In our tests on six simple semiconductors and halides, the electrons' coupling lay within 20% of the value that follows from measurements in five (listed by Devreese, arXiv:cond-mat/0004497) and was half of it in CuCl (whose measured phonon we took from memory), and holes, edges of d or f bands and compounds of Pb, Bi or Po weren't tested."}, "notes": ["Spin–orbit coupling is left out. Where an edge is made of the levels of Au or In or Te, other than s levels, it can change that carrier's mass severalfold, and the other values change with the mass.", "Masses are in electron masses, at the polar phonons' energy from each band edge, and α is the Fröhlich coupling. The model leaves out short-range forces, which can trap a carrier whatever its α.", "Here k is in the reciprocal vectors of the cell that is given.", "The remaining notes are on the crystal's structure and ground state.", "The gap in r²SCAN+rVV10 is typically 20 to 30% too narrow, by our tests."], "caution": "Some of these results are doubtful; see the notes after them.", "values": {"electron_frohlich_coupling": null, "electron_polaron_binding_meV": null, "electron_polaron_mass_m_e": null, "hole_frohlich_coupling": null, "hole_polaron_binding_meV": null, "hole_polaron_mass_m_e": null, "mean_longitudinal_polar_phonon_meV": null}, "structure": {"cell": {"a": 6.231, "c": 13.747}, "sites": [["Au", "4e", 0, 0, 0.1033], ["In", "4d", 0, 0.5, 0.25], ["Te", "8i", 0.2084, 0.2084, 0.3784]], "relaxed_in": "r²SCAN+rVV10", "starting_structure": "a calculated one from the Open Quantum Materials Database"}, "ground_state": {"method": "r²SCAN+rVV10", "program": "dft", "energy_above_hull_meV_per_atom": 8, "magnetic_order": "none"}, "notes_on_the_results": {"notes": ["A polar vibration is so soft that the coupling depends on small errors in the forces. The lowest polar one lies at 33 cm⁻¹, and its kinetic energy is 48% Au and 42% Te. Adding (2.5 meV)² to the square of each vibration's energy changes the coupling by more than our limit of 8%.", "ε∞ is 8.61 and ε₀ is 11.3, and 1/ε∞ − 1/ε₀, as a mean over directions, is 0.0269. The longitudinal polar modes that screen most lie between 4 and 23 meV. One mean stands for them only roughly. Of all this, only ε∞ counts as a value.", "Electrons, at Γ: the conductivity mass is 0.27, and α uses ⟨√m⟩² = 0.27. Summed over the polar modes, α is 0.48, and with a mean phonon of 13 meV the length √(ħ/2mω) is 33.3 Å. The polaron is bound by 6.2 meV, and its mass is 0.29. None of these numbers for the electrons counts as a value, since they rest on that soft vibration.", "Holes, at a point near k = (0.26, 0.26, 0): the conductivity mass is 0.41, and α uses ⟨√m⟩² = 0.52. Summed over the polar modes, α is 0.65, and with a mean phonon of 13 meV the length √(ħ/2mω) is 23.9 Å. The polaron is bound by 8.5 meV, and its mass is 0.48. With the band's anisotropy, the coupling is taken to add to the polaron's mass as α = 0.89 would in a round band. By direction and band, the masses run from about 0.18 to 1.2 or more, so one mass stands for them only roughly. Another valley at Γ, 0.08 eV further from the gap, is left out. None of these numbers for the holes counts as a value, since they rest on that soft vibration.", "With so narrow a calculated gap, ε∞ and a light band's mass can be far off, and the polarons' values with them."]}, "run_times": {"this_property": ["r²SCAN+rVV10 finite-difference Γ-point phonons with their ground state (8 atoms, 75 k-points): 35 s on 16 vCPUs (AMD EPYC).", "r²SCAN DFPT permittivity and Born charges with their ground state (8 atoms, 75 k-points, further k-points of its own for the field's response): 21 s on 16 vCPUs (AMD EPYC).", "r²SCAN+rVV10 single point with band energies, 4 runs (8 atoms, 32 k-points): from 10 s (bands at 10 k-points) to 23 s (bands at 49 k-points) on 4 vCPUs (AMD EPYC), summing to 54 s.", "r²SCAN+rVV10 single point with band energies (8 atoms, 32 k-points, bands at 91 k-points): 11 s on 16 vCPUs (AMD EPYC).", "Together these used 21 vCPU-minutes."]}}